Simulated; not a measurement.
{"property": "hyperfine couplings of a paramagnetic defect, as ESR and ENDOR would see them", "host": "4H-SiC", "formula": "SiC", "defect": "Re on a site of Si", "symbol": "Re_Si", "charge": 1, "spin_S": "1", "lies_on": "the quasi-cubic site of Si", "method": "Every coupling is calculated by DFT, and not measured, in the plane-wave PAW program VASP 6.6.1 (a patched build), with the tensors as in Szász, Hornos, Marsman and Gali (Phys. Rev. B 88, 075202). Each is under its method's name: the screened hybrid HSE06; DD-PBE0, an unscreened hybrid with a share of 1/ε∞ = 0.151 of exact exchange (with ε∞ from r²SCAN in our DFT code); the meta-GGA r²SCAN; or the GGA PBEsol. With less exact exchange a trapped carrier tends to spread further. The cell has 160 sites, on r²SCAN's lattice from our DFT code, with the Γ point alone, a cutoff of 400 eV and the PAW files C, Re_pv and Si_GW. The starting structure and the spin came from an earlier search over sites, shapes and spins, in r²SCAN and HSE06 in our DFT code. HSE06 relaxed it at that spin, aiming at forces under 0.05 eV/Å. Each method was then made self-consistent at that one structure and spin, from HSE06's orbitals. To show the one k-point's error, which is probably smaller in the hybrids, PBEsol was also run on a 2×2×2 Monkhorst–Pack mesh. The contact term includes VASP's perturbative term for the core's polarisation at C and Re, which VASP finds with a GGA's potential in every method. It leaves out the frozen core's polarisation at Si. No quadrupole coupling is given for Re, as the field gradient there depends too much on the PAW file or on spin–orbit coupling. No zero-field splitting is given, since this method can't give one for spins on heavier atoms or on separate anions. The calculation is scalar-relativistic, with no spin–orbit coupling, and so has no g shift and no orbital term. It has no vibrations either. Nuclear spins, moments and abundances are from EasySpin's table, after Stone (IAEA INDC(NDS)-0658 and 0650).", "lab_check": "For transition-metal guests' own nuclei, the method missed its check against 28 measured couplings: HSE06's median error in a coupling's size was 39%, with 8 within 30%. DD-PBE0's was 39%, r²SCAN's 51% and PBEsol's 48%. Even the 16 d³ and d⁵ ions of V to Fe, which have little orbital moment, were all too small in size in HSE06, by 30 to 57%. The 5 d⁷ and d⁸ ions of Co, Ni and Cu, whose orbital term is left out, were all too large, by 15 to 216%. For nuclei other than transition-metal guests' own, the method passed its check against 73 measured couplings of 45 centres: HSE06's median error in a coupling's size was 7%, with 65 within 30%. DD-PBE0's was 7%, r²SCAN's 10% and PBEsol's 19%. HSE06's median error in 16 measured quadrupole couplings' sizes was 8%, and 58 of 71 centres had the point group of their source's model. Signs weren't checked, and many of the measured values were read from abstracts or from others' tables. Another 8 measured centres have no finished calculation.", "known_error": "In tests in HSE06 on a few centres, the largest coupling of the atom with the most spin changed by up to 7% in a cell twice as large (5 centres, in SiC, AlN, Si₃N₄ and HfO₂), by up to 3% with a higher cutoff and finer grids (9 centres), and by under 1% when relaxed further (10). In the first two of those tests, weaker couplings changed by up to 11% and 6%. All of those were at the Γ point. For five more centres in smaller cells of InGaZnO₄, In₂O₃ and ZnO, three of them at a mean-value point, the higher cutoff and finer grids changed none by over 4%. In narrower gaps the spin reaches further, and the errors are larger: for Se⁺ in Si, in PBEsol, 512 sites on a mesh changed the nearest Si's coupling by about 20%, and a weaker one by over a factor of two. Each PAW file was tested on a few small radicals or free ions, against all-electron X2C in PySCF in the same functional, with the coupling's operator by our own code. Each isotope below has VASP's error in a for the worst test with s-like spin, and for the worst with pure p or d spin, whose a comes from polarisation alone, where there was such a test. Those errors are percentages of the all-electron HSE06 value, and a positive one lies on the side away from zero. With p or d spin, much of r²SCAN's and PBEsol's difference from HSE06 in a is this error in the core's treatment, so b and the atoms' spins compare the functionals more fairly. The field gradients weren't tested in that way. Quadrupole couplings of B, Zn, Ga, Ge and In may be somewhat off. Searching 47 defects again, with three times the random moves, found a state that was over 0.1 eV lower at 5 of their 154 stable charges (3%), all in oxides.", "definitions": "Couplings are for H = S·A·I, with the state's whole spin S, and include the sign of the isotope's magnetic moment. The isotropic part a is the contact term. The axial part b is half of the dipolar principal value of largest size, so an axial tensor has a + 2b along its axis and a − b across it. At g = 2, 28.0 MHz splits a line by 1 mT. Vzz is the electric field gradient's principal value of largest size, and η is |Vxx − Vyy|/|Vzz|. In the methods other than HSE06, b and Vzz are from the principal values whose axes lie nearest to HSE06's. An atom's spin is the net spin, in electrons, of all the space that is nearer to it than to any other atom, so a vacancy's is shared among its neighbours. The parts by angular momentum are those within its PAW sphere, which misses much of a diffuse orbital and can take in some of a neighbour's. Places are in Å from the defect's middle. They and the axes are in the Cartesian frame of the primitive cell below. A small v is a vacancy.", "notes": ["Spin lies in the d shell of Re. Except in high-spin d⁵ and octahedral d³, the missing orbital term can change its couplings by up to a factor of three, or even their sign.", "No a is given for Re. ", "Re's b may be too large, through its PAW file."], "structure_in_HSE06": {"in_words": "One Re lies on a 4-fold site of Si, with 4 C at 1.97 to 1.99 Å.", "atoms_as_element_x_y_z_spin": ["Re 0.00 0.00 0.00 1.43", "C 0.00 -1.88 -0.60 0.04", "C -1.63 0.95 -0.60 0.04", "C 1.63 0.94 -0.60 0.04", "C 0.00 0.00 1.99 0.05"]}, "spin_on_all_atoms_by_element": {"HSE06": {"C": 0.26, "Re": 1.43, "Si": 0.3}, "DD-PBE0": {"C": 0.3, "Re": 1.38, "Si": 0.32}, "r²SCAN": {"C": 0.3, "Re": 1.37, "Si": 0.33}, "PBEsol": {"C": 0.39, "Re": 1.25, "Si": 0.36}, "PBEsol on the mesh": {"C": 0.4, "Re": 1.25, "Si": 0.35}}, "isotopes": {"¹⁸⁷Re": {"I": "5/2", "γ/2π_MHz/T": 9.817, "Q_barn": 2.07, "natural_abundance_percent": 62.6, "tests_on_radicals": {"with pure d spin": {"all_electron_a_in_HSE06_MHz": -1908, "VASP's_error_percent": {"HSE06": -3, "r²SCAN": 2, "PBEsol": 18}}}}, "²⁹Si": {"I": "1/2", "γ/2π_MHz/T": -8.465, "natural_abundance_percent": 4.6832, "tests_on_radicals": {"with s-like spin": {"all_electron_a_in_HSE06_MHz": -416, "VASP's_error_percent": {"HSE06": 1, "r²SCAN": -5, "PBEsol": 2}}, "with pure p spin": {"all_electron_a_in_HSE06_MHz": -145, "VASP's_error_percent": {"HSE06": 3, "r²SCAN": -15, "PBEsol": 8}}, "VASP's_error_in_b_in_HSE06_percent": -1}}, "¹³C": {"I": "1/2", "γ/2π_MHz/T": 10.708, "natural_abundance_percent": 1.07, "tests_on_radicals": {"with s-like spin": {"all_electron_a_in_HSE06_MHz": 288, "VASP's_error_percent": {"HSE06": 1, "r²SCAN": 9, "PBEsol": 5}}, "with pure p spin": {"all_electron_a_in_HSE06_MHz": 83.2, "VASP's_error_percent": {"HSE06": 5, "r²SCAN": 40, "PBEsol": 19}}, "VASP's_error_in_b_in_HSE06_percent": 3}}}, "about_the_shells": "No symmetry was imposed on the runs. The approximate point group has those of the crystal's operations that keep the nearby atoms within 0.07 Å (0.2 Å in a flexible network, if its bonds match), and the main spins and their couplings within 15%, in HSE06 or on a mesh if one was run. Spins and tensors are averaged over it, since the supercell and its k-point often have less symmetry than the defect. Where they split like nuclei by more than that, the group found is too low. A shell is the nuclei of one element that lie about as far from the defect's middle and whose principal values match within about 5% of the largest, by symmetry or by chance. Its values are their mean, and its place, neighbours and axis are those of one of them. Only the defect's own atoms, those with the most spin and the most strongly coupled are given, and none that lies nearly as close to the defect's image in the next cell. The values are for one frozen structure, whose spin can be gathered on fewer atoms than ESR finds. A real centre that hops or tunnels between like distortions shows their average, and one on another of the host's sites may differ.", "approximate_point_group": "C3v", "shells": [{"nucleus": "¹⁸⁷Re", "count": 1, "role": "the defect's own and the one with the most spin in HSE06", "place_Å": "0.00 0.00 0.00", "neighbours": "4 C at 1.97 to 1.99 Å", "spin_on_each_atom": {"HSE06": 1.433, "DD-PBE0": 1.378, "r²SCAN": 1.371, "PBEsol": 1.247, "PBEsol on the mesh": 1.248}, "spin_in_its_sphere_in_HSE06": {"s": 0.019, "p": -0.001, "d": 1.44}, "axial_b_MHz": {"HSE06": 16.7, "DD-PBE0": 16.3, "r²SCAN": 14.6, "PBEsol": 15.3, "PBEsol on the mesh": 15.9}, "axis_of_b_in_HSE06": "0.00 0.00 1.00"}, {"nucleus": "²⁹Si", "count": 3, "place_Å": "0.00 -1.81 -2.51", "from_the_nearest_atom_with_the_most_spin_Å": 3.09, "neighbours": "4 C at 1.87 to 1.91 Å", "spin_on_each_atom": {"HSE06": 0.022, "DD-PBE0": 0.023, "r²SCAN": 0.024, "PBEsol": 0.025, "PBEsol on the mesh": 0.025}, "spin_in_its_sphere_in_HSE06": {"s": 0.006, "p": 0.012, "d": 0.001}, "isotropic_a_MHz": {"HSE06": -27.7, "DD-PBE0": -28.6, "r²SCAN": -30.2, "PBEsol": -30.6, "PBEsol on the mesh": -30.3}, "axial_b_MHz": {"HSE06": -2.28, "DD-PBE0": -2.3, "r²SCAN": -2.31, "PBEsol": -2.29, "PBEsol on the mesh": -2.36}, "principal_values_in_HSE06_MHz": [-32.3, -25.7, -25.2], "axis_of_b_in_HSE06": "0.00 0.13 0.99"}, {"nucleus": "²⁹Si", "count": 9, "place_Å": "0.00 1.81 2.59", "from_the_nearest_atom_with_the_most_spin_Å": 3.16, "neighbours": "4 C at 1.88 to 1.90 Å", "spin_on_each_atom": {"HSE06": 0.023, "DD-PBE0": 0.024, "r²SCAN": 0.025, "PBEsol": 0.026, "PBEsol on the mesh": 0.025}, "spin_in_its_sphere_in_HSE06": {"s": 0.005, "p": 0.012, "d": 0.001}, "isotropic_a_MHz": {"HSE06": -24.4, "DD-PBE0": -25.1, "r²SCAN": -26.9, "PBEsol": -26.7, "PBEsol on the mesh": -24.9}, "axial_b_MHz": {"HSE06": -2.18, "DD-PBE0": -2.21, "r²SCAN": -2.23, "PBEsol": -2.24, "PBEsol on the mesh": -2.25}, "principal_values_in_HSE06_MHz": [-28.8, -22.3, -22.2], "axis_of_b_in_HSE06": "0.00 0.92 0.40"}, {"nucleus": "¹³C", "count": 1, "place_Å": "0.00 0.00 1.99", "from_the_nearest_atom_with_the_most_spin_Å": 1.99, "neighbours": "3 Si at 1.90 to 1.91 Å and 1 Re at 1.99 Å", "spin_on_each_atom": {"HSE06": 0.05, "DD-PBE0": 0.056, "r²SCAN": 0.055, "PBEsol": 0.071, "PBEsol on the mesh": 0.071}, "spin_in_its_sphere_in_HSE06": {"s": -0.004, "p": -0.002}, "isotropic_a_MHz": {"HSE06": -14.3, "DD-PBE0": -13.1, "r²SCAN": -9.86, "PBEsol": -10.2, "PBEsol on the mesh": -10.4}, "core's_part_of_a_in_HSE06_MHz": -0.23, "axial_b_MHz": {"HSE06": -1.0, "DD-PBE0": -0.94, "r²SCAN": -0.95, "PBEsol": -0.85, "PBEsol on the mesh": -0.83}, "principal_values_in_HSE06_MHz": [-16.3, -13.3, -13.3], "axis_of_b_in_HSE06": "0.00 0.00 1.00"}, {"nucleus": "¹³C", "count": 3, "place_Å": "0.00 -1.88 -0.60", "from_the_nearest_atom_with_the_most_spin_Å": 1.97, "neighbours": "3 Si at 1.89 to 1.91 Å and 1 Re at 1.97 Å", "spin_on_each_atom": {"HSE06": 0.044, "DD-PBE0": 0.05, "r²SCAN": 0.05, "PBEsol": 0.065, "PBEsol on the mesh": 0.065}, "spin_in_its_sphere_in_HSE06": {"s": -0.004, "p": -0.004}, "isotropic_a_MHz": {"HSE06": -12.8, "DD-PBE0": -11.7, "r²SCAN": -8.85, "PBEsol": -9.11, "PBEsol on the mesh": -9.01}, "core's_part_of_a_in_HSE06_MHz": 0.08, "axial_b_MHz": {"HSE06": -1.04, "DD-PBE0": -0.95, "r²SCAN": -0.96, "PBEsol": -0.78, "PBEsol on the mesh": -0.83}, "principal_values_in_HSE06_MHz": [-14.9, -12.3, -11.2], "axis_of_b_in_HSE06": "0.00 0.96 0.28"}, {"nucleus": "¹³C", "count": 3, "place_Å": "0.00 1.78 4.48", "from_the_nearest_atom_with_the_most_spin_Å": 4.82, "neighbours": "4 Si at 1.88 Å", "spin_on_each_atom": {"HSE06": 0.005, "DD-PBE0": 0.006, "r²SCAN": 0.006, "PBEsol": 0.007, "PBEsol on the mesh": 0.007}, "spin_in_its_sphere_in_HSE06": {"p": 0.003}, "isotropic_a_MHz": {"HSE06": 1.48, "DD-PBE0": 1.56, "r²SCAN": 1.83, "PBEsol": 1.71, "PBEsol on the mesh": 1.79}, "core's_part_of_a_in_HSE06_MHz": -0.23, "axial_b_MHz": {"HSE06": 0.4, "DD-PBE0": 0.42, "r²SCAN": 0.45, "PBEsol": 0.47, "PBEsol on the mesh": 0.49}, "principal_values_in_HSE06_MHz": [2.28, 1.08, 1.07], "axis_of_b_in_HSE06": "0.00 0.48 0.88"}, {"nucleus": "¹³C", "count": 6, "place_Å": "-1.55 -2.67 -3.10", "from_the_nearest_atom_with_the_most_spin_Å": 4.38, "neighbours": "4 Si at 1.87 to 1.89 Å", "spin_on_each_atom": {"HSE06": 0.004, "DD-PBE0": 0.005, "r²SCAN": 0.005, "PBEsol": 0.006, "PBEsol on the mesh": 0.006}, "spin_in_its_sphere_in_HSE06": {"p": 0.002}, "isotropic_a_MHz": {"HSE06": 1.29, "DD-PBE0": 1.33, "r²SCAN": 1.54, "PBEsol": 1.43, "PBEsol on the mesh": 1.32}, "core's_part_of_a_in_HSE06_MHz": -0.18, "axial_b_MHz": {"HSE06": 0.37, "DD-PBE0": 0.38, "r²SCAN": 0.4, "PBEsol": 0.41, "PBEsol on the mesh": 0.41}, "principal_values_in_HSE06_MHz": [2.03, 0.95, 0.87], "axis_of_b_in_HSE06": "0.52 0.42 0.74"}, {"nucleus": "¹³C", "count": 6, "place_Å": "-4.63 0.89 -0.57", "from_the_nearest_atom_with_the_most_spin_Å": 4.75, "neighbours": "4 Si at 1.87 to 1.90 Å", "spin_on_each_atom": {"HSE06": 0.002, "DD-PBE0": 0.003, "r²SCAN": 0.003, "PBEsol": 0.004, "PBEsol on the mesh": 0.005}, "isotropic_a_MHz": {"HSE06": 1.44, "DD-PBE0": 1.58, "r²SCAN": 1.69, "PBEsol": 1.92, "PBEsol on the mesh": 1.58}, "core's_part_of_a_in_HSE06_MHz": -0.01, "axial_b_MHz": {"HSE06": 0.23, "DD-PBE0": 0.25, "r²SCAN": 0.27, "PBEsol": 0.28, "PBEsol on the mesh": 0.38}, "principal_values_in_HSE06_MHz": [1.9, 1.21, 1.2], "axis_of_b_in_HSE06": "0.99 -0.08 0.15"}], "agreement_between_methods": {"about": "Each is against HSE06. The overlap is 1 − Σ|s − s′|/Σ(|s| + |s′|) over all atoms, and is 1 where their spins are the same. The counts and the mean are over the shells above that have a principal value of 5 MHz or more in HSE06, and the mean is of the changes' sizes, in the principal value whose axis lies nearest to that of HSE06's largest.", "DD-PBE0": {"overlap_of_the_atoms'_spins": 0.97, "shells_with_the_same_sign_of_a": "4 of 4", "same_strongest_shell": true, "mean_change_in_the_largest_principal_value_percent": 5}, "r²SCAN": {"overlap_of_the_atoms'_spins": 0.97, "shells_with_the_same_sign_of_a": "4 of 4", "same_strongest_shell": true, "mean_change_in_the_largest_principal_value_percent": 18}, "PBEsol": {"overlap_of_the_atoms'_spins": 0.91, "shells_with_the_same_sign_of_a": "4 of 4", "same_strongest_shell": true, "mean_change_in_the_largest_principal_value_percent": 18}}, "host_crystal": {"space_group": "P6_3mc", "primitive_cell_Å": ["3.0779 0.0000 0.0000", "-1.5390 2.6655 0.0000", "0.0000 0.0000 10.0772"], "supercell_matrix": [[0, 4, 0], [2, -1, -1], [-5, -2, 0]], "nearest_image_Å": 12.3}, "run_times": ["a rough start in PBEsol or PBEsol+U, an HSE06 relaxation, and the couplings in HSE06 and then in the three other methods, and in PBEsol on a mesh, in VASP (160 atoms): 4,131 s on 16 vCPUs (AMD EPYC)."]}